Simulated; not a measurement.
{"formula": "IrGa", "space_group": "Pm-3m", "property": "orbital make-up of the electronic states", "method": {"name": "r²SCAN, with Löwdin's projections of the states", "program": "our DFT code", "known_error": "In our tests on 61 crystals, our DFT code and VASP agreed within 0.05 eV on a centre and 1 point on a share nine times in ten, but another choice of orbitals often changes a share by 10 to 60% of itself, and typically moves a centre by 0.1 eV, or by 0.3 for an early metal's d and 0.7 for a metal's p."}, "notes": ["Our DFT code projects the states on free atoms' orbitals, made orthogonal by Löwdin's method, and our own script averages over energy, so counts and shares are approximate.", "A shell's centre is the mean energy of the middle 80% of its filled states, over all its element's atoms, and its marks are the means around their 10% and 90% points. Its count includes its share of the bonds, so a formally empty shell has one too.", "Energies are from the Fermi level, and states are counted down to −12 eV, or −17 for Ga 4s and Ga 4p. A shell may have gaps between its marks, so its centre is a mean and needn't be a level. Weight in a distant band can pull a mark far out, and the centre too.", "Densities of states are of both spins, and are converged to about 5%, except beside narrow peaks and in dips. Those at the Fermi level are averaged over about 0.1 eV, so beside a steep edge they take in its tail.", "The rest of the states lies in shells that aren't named, such as most elements' outer s, or in no orbital, as between the atoms. Most metals' empty p shells aren't projected on, so their neighbours' counts and shares take in part of that weight.", "These states are calculated without spin–orbit coupling, which would split Ir 5d.", "The remaining notes are on the crystal's structure and ground state.", "A real form can lie above another if it is made at high pressure or temperature. DFT can also misrank two forms, as r²SCAN puts rutile above anatase, and hcp Co above bcc."], "structure": {"cell": {"a": 3.026}, "sites": [["Ir", "1a", 0, 0, 0], ["Ga", "1b", 0.5, 0.5, 0.5]], "relaxed_in": "r²SCAN", "starting_structure": "a measured one from the Crystallography Open Database"}, "values": {"filled_shells": {"Ir 5d": {"electrons_per_atom": 8.1, "centre_eV": -3.83, "lower_mark_eV": -6.8, "upper_mark_eV": -1.9}, "Ga 4s": {"electrons_per_atom": 1.0, "centre_eV": -8.88, "lower_mark_eV": -11.6, "upper_mark_eV": -4.5}, "Ga 4p": {"electrons_per_atom": 2.1, "centre_eV": -5.8, "lower_mark_eV": -10.1, "upper_mark_eV": -2.4}}, "states_at_the_fermi_level_per_eV_per_atom": 0.26, "mean_states_per_eV_per_atom_in_ranges_from_the_fermi_level": {"−1.5 to 0 eV": 0.17, "−0.3 to 0 eV": 0.19, "0 to 0.3 eV": 0.7, "0 to 1.5 eV": 0.51}, "shares_at_the_fermi_level_percent": {"Ir 5d": 69, "Ga 4p": 14, "Ga 4s": 11, "the rest": 5}, "states_at_the_fermi_level_per_eV_per_atom_of_its_element": {"Ir 5d": 0.35, "Ga 4s": 0.057, "Ga 4p": 0.074}}, "ground_state": {"method": "r²SCAN", "program": "our DFT code", "energy_above_hull_meV_per_atom": 11, "magnetic_order": "none"}, "notes_on_the_results": {"notes": ["Within 1.5 eV of the Fermi level the density of states, per eV and atom and averaged over about 0.1 eV, is highest (1.00) at +0.25 eV. It stays above half of that from +0.12 to +0.72 eV. Within 1.5 eV of the Fermi level it is lowest (0.14) at −0.60 eV.", "The remaining notes are on the crystal's structure and ground state.", "The crystal lies 11 meV per atom above another structure of this formula, one built by analogy with a form of ZrIr, in space group C2/m."]}, "run_times": {"this_property": ["Our DFT code, r²SCAN single point with density of states (2 atoms, 12×12×12 k-mesh, 22×22×22 k-mesh for the density of states): 3 s on 4 vCPUs (AMD EPYC)."]}}